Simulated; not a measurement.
{"formula": "Ga2O3", "space_group": "C2/m", "property": "an insulator's onset of absorption, refractive index and limiting solar efficiency", "method": {"name": "an absorption spectrum, starting from the crystal as relaxed in r²SCAN", "program": "dft", "settings": {"gap": "G0W0", "wavelength": 589, "thickness": 500}, "run_in": "r²SCAN", "by_quantity": ["optical gap: r²SCAN with independent particles and G₀W₀'s gap, where absorption reaches 1 per μm; by direct transitions alone, 0.15 eV above the indirect gap", "band gap: G₀W₀ from r²SCAN", "birefringence: r²SCAN with independent particles and G₀W₀'s gap, at 589 nm; in size", "birefringence: r²SCAN with independent particles and G₀W₀'s gap, at long wavelengths; in size", "electronic permittivity: r²SCAN with independent particles and G₀W₀'s gap; a mean over directions", "refractive index: r²SCAN with independent particles and G₀W₀'s gap, at 589 nm; a mean over directions", "refractive index: r²SCAN with independent particles and G₀W₀'s gap, at long wavelengths; a mean over directions"], "in_general": "Direct transitions are summed as independent particles, usually on r²SCAN's bands, and all are moved by one shift, to the chosen method's least direct gap. Excitons, local fields, phonons and spin–orbit coupling are left out. Abbe numbers are typically a quarter too high, and absorption near the edge is often only half the measured. The DFT code gives the shifted dielectric function and the gap's transitions, from few k-points, since it interpolates by k·p theory. Our own scripts work out the absorption, indices, Kane energy and a film's limiting efficiency under NREL's ASTM G173 spectrum.", "caveats": ["A shift to G₀W₀'s gap, with no excitons to draw the absorption back down, tends to make the index and its dispersion too low, most where the gap is wide."]}, "notes": ["A shift to G₀W₀'s gap, with no excitons to draw the absorption back down, tends to make the index and its dispersion too low, most where the gap is wide. Our tests of the index and the Abbe number were with HSE06's gap."], "values": {"photon_energy_at_which_absorption_reaches_1_per_μm_in_eV": "4.99 (by direct transitions alone, 0.15 eV above the indirect gap)", "height_of_the_onset_of_absorption_above_the_band_gap_in_eV": 0.15, "Kane_energy_of_the_transition_across_the_least_direct_gap_in_eV": 2.42, "spread_of_the_onset_of_absorption_between_polarisations_in_eV": 0.66, "absorption_coefficient_at_589_nm_in_per_μm": 0, "limiting_solar_efficiency_of_a_film_500_nm_thick_in_%": 0, "refractive_index_at_589_nm": 1.84, "refractive_index_at_589_nm_if_that_lies_below_the_direct_gap": 1.84, "long-wave_refractive_index_by_independent_particles": 1.82, "electronic_permittivity_by_independent_particles": 3.32, "birefringence_at_589_nm": 0.023, "birefringence_at_589_nm_if_that_lies_below_the_direct_gap": 0.023, "long-wave_birefringence_by_independent_particles": 0.024, "Abbe_number": 53.7, "band_gap_by_G₀W₀_to_which_the_spectrum_is_moved_in_eV": 4.84}, "structure": {"cell": {"a": 12.257, "b": 3.039, "c": 5.808, "beta": 103.8}, "sites": [["Ga", "4i", 0.0905, 0, 0.2948], ["Ga", "4i", 0.3413, 0, 0.1855], ["O", "4i", 0.1642, 0, 0.6091], ["O", "4i", 0.1733, 0, 0.0635], ["O", "4i", 0.4963, 0, 0.7562]], "relaxed_in": "r²SCAN", "starting_structure": "a measured one from the Crystallography Open Database"}, "notes_on_the_results": {"notes": ["Optical spectrum by independent particles, in the DFT code with r²SCAN, without excitons, local fields, phonons or spin–orbit coupling. Every transition is moved up by 1.88 eV, which makes the least direct gap the same as in G₀W₀ from r²SCAN, 4.94 eV. The band gap in G₀W₀ from r²SCAN is 4.84 eV, and without phonons nothing is absorbed between the two.", "The transition across r²SCAN's least direct gap, at Γ, is allowed: its Kane energy 2|p|²/m is 2.42 eV, as a mean over polarisations.", "Averaged over polarisations, absorption reaches 1 per μm (10⁴ cm⁻¹) at 4.99 eV, which is 0.15 eV above the band gap of 4.84 eV, and 10 per μm at 5.97 eV. At 589 nm (2.10 eV) there is none.", "Some polarisation reaches 1 per μm at 4.94 eV, and at 5.60 eV all of them do, a spread of 0.66 eV. The first polarisation lies at 7° from c and the last along b, 90° apart.", "Up to 12 eV, the mean ε₂ has a peak of 3.2 at 10.0 eV.", "With the ions held, the mean permittivity is 3.32 in the static limit, for a long-wave index of 1.82 and a birefringence of 0.024. At 589 nm the mean refractive index is 1.84 (1.83 at 9° from a, 1.85 nearly perpendicular to the ab plane and 1.86 along b), with a birefringence of 0.023. The mean index rises by 0.0157 from 656 to 486 nm, for an Abbe number of 53.7.", "So wide a gap takes little sunlight: a film 500 nm thick would have a limiting efficiency of 0.0%."]}, "run_times": {"this_calculation": ["G₀W₀@r²SCAN quasiparticle energies with their ground state, 5 runs (10 atoms): from 10 s (6 k-points, 283 bands, 100 eV screening cutoff) to 10 min (48 k-points, 283 bands, 100 eV screening cutoff) on 4 vCPUs, summing to 17 min.", "G₀W₀@r²SCAN quasiparticle energies with their ground state (10 atoms, 72 k-points, 283 bands, 100 eV screening cutoff): 2.5 min on 16 vCPUs (AMD EPYC).", "r²SCAN single point with band energies (10 atoms, 96 k-points, bands at 32 k-points): 9 s on 4 vCPUs (Intel Xeon).", "r²SCAN single point with independent-particle optics, 2 runs (10 atoms, 160 k-points): 7 s (1 k-point for the optics, 15 empty bands) and 7.3 min (26 empty bands) on 4 vCPUs.", "Together these used 2.3 vCPU-hours."]}}